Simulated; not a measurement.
{"formula": "C14H15NO7", "space_group": "P2_1", "property": "band gap", "method": {"name": "HSE06, without phonons or spin–orbit coupling, but for the values that name the coupling", "program": "dft", "known_error": ""}, "notes": ["Coordinates of k are in the reciprocal axes of the conventional cell."], "values": {"band_gap_eV": 3.67, "gap_type": "direct", "valence_top_at": "zone-boundary point k = (0.5, 0, −0.5)", "conduction_bottom_at": "zone-boundary point k = (0.5, 0, −0.5)", "least_direct_gap_eV": 3.67, "band_gap_with_spin_orbit_eV": 3.67}, "structure": {"cell": {"a": 4.679, "b": 12.452, "c": 10.842, "beta": 95.41}, "sites": [["C", "2a", 0.0225, 0, 0.0715], ["C", "2a", 0.0201, 0.6889, 0.8696], ["C", "2a", 0.0657, 0.605, 0.3261], ["C", "2a", 0.1137, 0.0874, 0.1462], ["C", "2a", 0.2061, 0.509, 0.0205], ["C", "2a", 0.2419, 0.6962, 0.9609], ["C", "2a", 0.2854, 0.4292, 0.4024], ["C", "2a", 0.3425, 0.0744, 0.2451], ["C", "2a", 0.3346, 0.6085, 0.0339], ["C", "2a", 0.3395, 0.5477, 0.3725], ["C", "2a", 0.3322, 0.4823, 0.6304], ["C", "2a", 0.3598, 0.5992, 0.5877], ["C", "2a", 0.4108, 0.2519, 0.898], ["C", "2a", 0.4014, 0.3993, 0.535], ["H", "2a", 0.0485, 0.257, 0.1879], ["H", "2a", -0.0089, 0.7576, 0.3358], ["H", "2a", 0.0297, 0.061, 0.7552], ["H", "2a", 0.0873, 0.1025, 0.6038], ["H", "2a", 0.0524, 0.413, 0.3936], ["H", "2a", 0.1345, 0.9243, 0.0845], ["H", "2a", 0.1227, 0.4657, 0.6632], ["H", "2a", 0.1541, 0.6421, 0.5777], ["H", "2a", 0.1885, 0.2713, 0.9099], ["H", "2a", 0.2805, 0.4419, 0.0787], ["H", "2a", 0.3988, 0.2905, 0.3258], ["H", "2a", 0.3642, 0.893, 0.4628], ["H", "2a", 0.4122, 0.2394, 0.5568], ["H", "2a", 0.4876, 0.5496, 0.3009], ["H", "2a", 0.4878, 0.2894, 0.8164], ["O", "2a", 0.124, 0.7131, 0.2944], ["O", "2a", 0.2836, 0.2997, 0.569], ["O", "2a", 0.4216, 0.3687, 0.3145], ["O", "2a", 0.4092, 0.7831, 0.993], ["O", "2a", 0.4375, 0.1372, 0.8871], ["O", "2a", 0.456, 0.9751, 0.2626], ["O", "2a", 0.5079, 0.1037, 0.5255], ["N", "2a", 0.4402, 0.1486, 0.3204]], "relaxed_in": "r²SCAN+rVV10", "starting_structure": "a measured one from the Crystallography Open Database"}, "ground_state": {"method": "r²SCAN+rVV10", "program": "dft", "energy_above_hull_meV_per_atom": 275, "band_gap_eV": 2.88, "magnetic_order": "none"}, "notes_on_the_results": {"notes": ["The conduction bands are as low at the zone-boundary point k = (0.5, 0, 0), to within 0.01 eV.", "Spin–orbit coupling doesn't change the gap in r²SCAN on this structure, and so is taken not to change HSE06's.", "The remaining notes are on the crystal's structure and ground state.", "Its volume ends 5% smaller than in the measured structure from which it began. The calculation leaves out thermal and zero-point expansion."]}, "run_times": {"this_property": ["HSE06 single point with band energies (74 atoms, 20 k-points, bands at 6 k-points): 1.7 min on 32 vCPUs (AMD EPYC).", "r²SCAN single point, 2 runs (74 atoms): 20 s (20 k-points) and 50 s (72 k-points) on 16 vCPUs (Intel Xeon).", "r²SCAN single point with band energies, 2 runs (74 atoms, 20 k-points): 24 s (bands at 43 k-points) and 49 s (bands at 58 k-points) on 16 vCPUs (AMD EPYC).", "r²SCAN+SOC single point with band energies (74 atoms, 20 k-points, with a search for the band edges over many further k-points): 8.4 min on 16 vCPUs (Intel Xeon).", "Together these used 3.8 vCPU-hours.", "Of these, the runs added for a study of the band edges with spin–orbit coupling (methods run: r²SCAN, r²SCAN+SOC) used 2.9 vCPU-hours.", "A calculation may also rest on runs that weren't added for it."]}}